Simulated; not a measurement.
{"formula": "MgZn7Se8", "space_group": "F-43m", "property": "phonon-limited carrier mobility", "of": {"carriers": "holes"}, "method": {"name": "Iterated Boltzmann equation with all phonons and electron–phonon matrix elements in PBEsol at the structure given, dipoles and quadrupoles included, on bands that our own script fitted to HSE06's, with spin–orbit coupling in the bands but not in the permittivities", "program": "ABINIT 10.8.3, and our DFT code for HSE06's bands", "known_error": "It leaves out defects, dopants and two-phonon scattering, and in our tests on ten mobilities it gave 0.7 to 3.2 times the measured value, and typically 1.7 times."}, "notes": ["The mobility is the ordered model's. Order can split the bands' edges, and scattering by disorder is left out, so the disordered alloy's may be several times lower.", "The permittivities are PBEsol's, with its gap widened by 1.22 eV, as much as HSE06 widens it between PBEsol's edges. 1/ε∞ − 1/ε₀, together with the polar phonons' energy, sets how strongly those of long wavelength scatter. The polar phonons that scatter most may lie below the highest. At shorter wavelengths the scattering keeps more of PBEsol's own screening.", "The remaining notes are on the crystal's structure and ground state.", "The gap in r²SCAN is typically 20 to 30% too narrow, by our tests."], "structure": {"cell": {"a": 11.402}, "sites": [["Mg", "4a", 0, 0, 0], ["Zn", "4b", 0.5, 0.5, 0.5], ["Zn", "24g", 0, 0.25, 0.25], ["Se", "16e", 0.128, 0.128, 0.128], ["Se", "16e", 0.6251, 0.6251, 0.6251]], "relaxed_in": "r²SCAN", "starting_structure": "an ordered model of a disordered alloy, made by putting other elements into a structure from the Materials Project or the Crystallography Open Database and relaxing it with the learned potential PET-OMat"}, "values": {"drift_mobility_300K_cm2_per_V_s": 67, "weighted_mobility_300K_cm2_per_V_s": 77, "diffusion_coefficient_300K_cm2_per_s": 1.7, "momentum_relaxation_time_300K_fs": 27, "acoustic_branches_share_of_resistance_to_nearest_5_percent": 5, "conductivity_mass_300K_in_electron_masses": 0.71, "density_of_states_mass_of_all_valleys_300K_in_electron_masses": 1.1, "effective_density_of_states_300K_1e19_per_cm3": 2.9, "modelled_seebeck_coefficient_at_1e18_per_cm3_300K_microvolt_per_K": 460, "modelled_highest_power_factor_300K_microwatt_per_cm_K2": 8.8, "electronic_permittivity": 5.9, "static_permittivity": 9.0, "highest_phonon_energy_meV": 39}, "ground_state": {"method": "r²SCAN", "program": "our DFT code", "energy_above_hull_meV_per_atom": 9, "magnetic_order": "none"}, "notes_on_the_results": {"notes": ["The holes lie in one valley at Γ. The band nearest the gap holds 93% of the holes, and the next bands hold the rest.", "The Seebeck coefficient and the power factor are from a model with these carriers alone, in which the conductivity is a power of the energy, fitted to the Boltzmann equation's solution. The power factor is the highest within the doping that the model covers, at about 3 × 10¹⁹ per cm³. The model leaves out scattering by dopants, screening by their carriers, and phonon drag. In our tests on 19 samples of seven crystals, within the doping that it covers, the model gave 0.3 to 1.4 times the measured Seebeck coefficients, and typically 0.8 times. It gave 1.2 to 6 times four measured power factors. With a third as many wavevectors the power factor is 15% higher. On that mesh the mobility changes the other way, so the difference comes from the model's fitted exponent or the density-of-states mass.", "With PBEsol's own bands (conductivity mass 0.79 mₑ) and electronic permittivity (7.1), the mobility would be about 1.2 times as high. With a third as many wavevectors for the carriers, the mobility is 9% lower, so a finer mesh would probably raise it further."]}, "run_times": {"this_property": ["ABINIT, PBEsol search for band valleys with its ground state (16 atoms, bands with spin–orbit coupling): 2.7 h on 32 vCPUs (AMD EPYC).", "ABINIT, PBEsol DFPT electron–phonon coupling with its ground state and iterative Boltzmann mobilities (16 atoms, 2×2×2 q-mesh, k-meshes up to 28×28×28 near the band edge, bands with spin–orbit coupling): 16 h on 60 vCPUs (AMD EPYC)."]}}